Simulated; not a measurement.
{"series": "Selective deposition: each inhibitor on Si(100)-(2×1), with one NH₂ and one H on each dimer, and every NH₂ on the same side of the row", "what_changes": "the inhibitor", "about": "These values are gathered from the members' own records, and the series may have further members that aren't given here. A pair of members is compared in the methods that have both. The methods disagree on it if two put it in opposite orders, each by more than any stated margin, and it's otherwise too close to tell if one is within that margin. Signs are counted likewise. A percentage is null where the mean size is within the margin. Agreement between methods doesn't show that they're right.", "quantities": [{"quantity": "the whole molecule's adsorption energy, in eV", "methods_and_checks": ["Plane-wave PAW DFT on slabs in the DFT code. Learned potentials proposed the structures, r²SCAN+rVV10 converged them, and any other method is a single point on those. Energies have no zero-point terms. The fastest of the searched reactions is taken for each member, by transition-state theory at 250 °C and 10 Pa, so its sort can change along the series. No rate can exceed the gas's collisions with a site. A star marks what is bound to the surface, and an amorphous face is one small patch, whose sites may not be typical. A product can fall back until its by-product leaves, or until a further step uses it up, which is assumed to take a second. An H atom that splits off an arriving molecule on a metal is assumed not to return. This method's transition states missed our check against measurements: r²SCAN+rVV10 put 18 of 19, mostly of small molecules on silicon and metals, lower against the gas than experiments do, and was off by 0.38 eV on average (76% of their mean size, or 3.7 decades in a rate at 250 °C), and rev-vdW-DF2 by 0.30 eV (59%). A second check judged r²SCAN+rVV10's mean errors by pass marks that we fixed beforehand. Its measurements are mostly of small molecules, and its desorptions mostly of weakly bound ones, near 200 K. The 55 free-energy barriers to desorption from metals were 22% off, mostly too high, which passes, but is no better than guessing one value for all (rev-vdW-DF2 was 30% off, mostly too low, and misses). Without Au and Ag r²SCAN+rVV10's error is 32%, which would miss. The 31 on bare oxides and graphite were 18% off, which passes (rev-vdW-DF2 was 29% off, and misses). The 20 prefactors of desorption were 1.5 decades off, mostly too high, which only just passes, but is no better than guessing one value for all. The 16 free-energy barriers to a first reaction on metals were 26% off, mostly too low, which misses (rev-vdW-DF2 was 26% off, mostly too low, and misses). The 14 free-energy barriers to a layer's decomposition on metals were 51% off, mostly too high, which misses, and is no better than guessing one value for all (rev-vdW-DF2 was 50% off, and misses). The worst was four times too high, in a perfect layer that left its fragments no free site, and 3 more layers gave no value. The 10 chances that a precursor reacts at a collision were 4.2 decades off, too high in 8, which misses, and is no better than guessing one value for all (rev-vdW-DF2 was 4.0 decades off, too high in 8, and misses). About half of those references are our estimates from the dose that saturates a face, whereas the calculation is for its best site. The 12 chances that H₂ or CH₄ reacts at a collision with a metal were 1.6 decades off, too high in 12, which passes (rev-vdW-DF2 was 1.0 decades off, too high in 10, and passes). The 43 full layers' densities were 27% off, which misses. On metals the outcome was right for 42 of 43 molecules that react on heating, and 18 of 27 that leave whole, which misses. Another 5 of its slowest cases hadn't ended. No rate was checked for a precursor of Mo, Ru or Hf, on a native oxide, or for any precursor on a layer. These are calculated steps on ideal slabs, and no forecast of whether or where a film grows, even where the methods agree. A rule that we built on such steps called 22 of 50 published cases of selective deposition rightly (44%), where always saying “no selectivity” gets 25."], "members": [{"member": "BuSH [butanethiol]", "r²SCAN+rVV10": -0.54, "rev-vdW-DF2": -0.53, "optB88-vdW": -0.66, "HSE06-D3(BJ)": -0.61, "ωB97M-V": -0.58}, {"member": "SiMe₃(NMe₂) [(dimethylamino)trimethylsilane]", "r²SCAN+rVV10": -0.55, "rev-vdW-DF2": -0.49, "optB88-vdW": -0.69, "HSE06-D3(BJ)": -0.61, "ωB97M-V": -0.62}, {"member": "aniline", "r²SCAN+rVV10": -0.65, "rev-vdW-DF2": -0.64, "optB88-vdW": -0.76, "HSE06-D3(BJ)": -0.73, "ωB97M-V": -0.68}], "agreement": {"margin": 0.03, "all methods": {"on_each_member's_sign": {"agree": 3, "disagree": 0}, "on_each_pair's_order": {"agree": 2, "disagree": 1}}, "rev-vdW-DF2 against r²SCAN+rVV10": {"on_each_member's_sign": {"agree": 3, "disagree": 0}, "on_each_pair's_order": {"agree": 2, "disagree": 0, "too_close_to_tell": 1}, "mean_difference": 0.0267, "mean_absolute_difference_as_percent_of_the_mean_size": 4.6, "mean_absolute_difference_in_changes_between_members_as_percent_of_their_mean_size": 45.5}, "optB88-vdW against r²SCAN+rVV10": {"on_each_member's_sign": {"agree": 3, "disagree": 0}, "on_each_pair's_order": {"agree": 2, "disagree": 0, "too_close_to_tell": 1}, "mean_difference": -0.123, "mean_absolute_difference_as_percent_of_the_mean_size": 21.3, "mean_absolute_difference_in_changes_between_members_as_percent_of_their_mean_size": 27.3}, "HSE06-D3(BJ) against r²SCAN+rVV10": {"on_each_member's_sign": {"agree": 3, "disagree": 0}, "on_each_pair's_order": {"agree": 2, "disagree": 0, "too_close_to_tell": 1}, "mean_difference": -0.07, "mean_absolute_difference_as_percent_of_the_mean_size": 12.1, "mean_absolute_difference_in_changes_between_members_as_percent_of_their_mean_size": 18.2}, "ωB97M-V against r²SCAN+rVV10": {"on_each_member's_sign": {"agree": 3, "disagree": 0}, "on_each_pair's_order": {"agree": 2, "disagree": 0, "too_close_to_tell": 1}, "mean_difference": -0.0467, "mean_absolute_difference_as_percent_of_the_mean_size": 8.0, "mean_absolute_difference_in_changes_between_members_as_percent_of_their_mean_size": 36.4}}}, {"quantity": "the energy of the fastest reaction's top, from the reactants, in eV", "methods_and_checks": ["Plane-wave PAW DFT on slabs in the DFT code. Learned potentials proposed the structures, r²SCAN+rVV10 converged them, and any other method is a single point on those. Energies have no zero-point terms. The fastest of the searched reactions is taken for each member, by transition-state theory at 250 °C and 10 Pa, so its sort can change along the series. No rate can exceed the gas's collisions with a site. A star marks what is bound to the surface, and an amorphous face is one small patch, whose sites may not be typical. A product can fall back until its by-product leaves, or until a further step uses it up, which is assumed to take a second. An H atom that splits off an arriving molecule on a metal is assumed not to return. This method's transition states missed our check against measurements: r²SCAN+rVV10 put 18 of 19, mostly of small molecules on silicon and metals, lower against the gas than experiments do, and was off by 0.38 eV on average (76% of their mean size, or 3.7 decades in a rate at 250 °C), and rev-vdW-DF2 by 0.30 eV (59%). A second check judged r²SCAN+rVV10's mean errors by pass marks that we fixed beforehand. Its measurements are mostly of small molecules, and its desorptions mostly of weakly bound ones, near 200 K. The 55 free-energy barriers to desorption from metals were 22% off, mostly too high, which passes, but is no better than guessing one value for all (rev-vdW-DF2 was 30% off, mostly too low, and misses). Without Au and Ag r²SCAN+rVV10's error is 32%, which would miss. The 31 on bare oxides and graphite were 18% off, which passes (rev-vdW-DF2 was 29% off, and misses). The 20 prefactors of desorption were 1.5 decades off, mostly too high, which only just passes, but is no better than guessing one value for all. The 16 free-energy barriers to a first reaction on metals were 26% off, mostly too low, which misses (rev-vdW-DF2 was 26% off, mostly too low, and misses). The 14 free-energy barriers to a layer's decomposition on metals were 51% off, mostly too high, which misses, and is no better than guessing one value for all (rev-vdW-DF2 was 50% off, and misses). The worst was four times too high, in a perfect layer that left its fragments no free site, and 3 more layers gave no value. The 10 chances that a precursor reacts at a collision were 4.2 decades off, too high in 8, which misses, and is no better than guessing one value for all (rev-vdW-DF2 was 4.0 decades off, too high in 8, and misses). About half of those references are our estimates from the dose that saturates a face, whereas the calculation is for its best site. The 12 chances that H₂ or CH₄ reacts at a collision with a metal were 1.6 decades off, too high in 12, which passes (rev-vdW-DF2 was 1.0 decades off, too high in 10, and passes). The 43 full layers' densities were 27% off, which misses. On metals the outcome was right for 42 of 43 molecules that react on heating, and 18 of 27 that leave whole, which misses. Another 5 of its slowest cases hadn't ended. No rate was checked for a precursor of Mo, Ru or Hf, on a native oxide, or for any precursor on a layer. These are calculated steps on ideal slabs, and no forecast of whether or where a film grows, even where the methods agree. A rule that we built on such steps called 22 of 50 published cases of selective deposition rightly (44%), where always saying “no selectivity” gets 25."], "members": [{"member": "BuSH [butanethiol]", "note": "NH₂* + BuSH → SBu* + NH₃.", "r²SCAN+rVV10": -0.03, "rev-vdW-DF2": -0.1, "optB88-vdW": -0.15, "HSE06-D3(BJ)": -0.15, "ωB97M-V": 0.03}, {"member": "SiMe₃(NMe₂) [(dimethylamino)trimethylsilane]", "note": "N–H* + SiMe₃(NMe₂) → N–SiMe₃* + HNMe₂.", "r²SCAN+rVV10": 0.71, "rev-vdW-DF2": 0.7, "optB88-vdW": 0.57, "HSE06-D3(BJ)": 0.7, "ωB97M-V": 0.73}, {"member": "aniline", "note": "aniline → NHPh* + H*, by N–H scission, opening one of the face's Si–Si bonds. One of its bonds parts where no saddle was located, so its saddle is that of another stage.", "r²SCAN+rVV10": 0.57, "rev-vdW-DF2": 0.54, "optB88-vdW": 0.45, "HSE06-D3(BJ)": 0.45, "ωB97M-V": 0.54}], "agreement": {"margin": 0.03, "all methods": {"on_each_member's_sign": {"agree": 2, "disagree": 0, "too_close_to_tell": 1}, "on_each_pair's_order": {"agree": 3, "disagree": 0}}, "rev-vdW-DF2 against r²SCAN+rVV10": {"on_each_member's_sign": {"agree": 2, "disagree": 0, "too_close_to_tell": 1}, "on_each_pair's_order": {"agree": 3, "disagree": 0}, "mean_difference": -0.0367, "mean_absolute_difference_as_percent_of_the_mean_size": 8.4, "mean_absolute_difference_in_changes_between_members_as_percent_of_their_mean_size": 8.1}, "optB88-vdW against r²SCAN+rVV10": {"on_each_member's_sign": {"agree": 2, "disagree": 0, "too_close_to_tell": 1}, "on_each_pair's_order": {"agree": 3, "disagree": 0}, "mean_difference": -0.127, "mean_absolute_difference_as_percent_of_the_mean_size": 29.0, "mean_absolute_difference_in_changes_between_members_as_percent_of_their_mean_size": 2.7}, "HSE06-D3(BJ) against r²SCAN+rVV10": {"on_each_member's_sign": {"agree": 2, "disagree": 0, "too_close_to_tell": 1}, "on_each_pair's_order": {"agree": 3, "disagree": 0}, "mean_difference": -0.0833, "mean_absolute_difference_as_percent_of_the_mean_size": 19.1, "mean_absolute_difference_in_changes_between_members_as_percent_of_their_mean_size": 14.9}, "ωB97M-V against r²SCAN+rVV10": {"on_each_member's_sign": {"agree": 2, "disagree": 0, "too_close_to_tell": 1}, "on_each_pair's_order": {"agree": 3, "disagree": 0}, "mean_difference": 0.0167, "mean_absolute_difference_as_percent_of_the_mean_size": 8.4, "mean_absolute_difference_in_changes_between_members_as_percent_of_their_mean_size": 12.2}}}, {"quantity": "the fastest reaction's barrier from the bound molecule, in eV", "methods_and_checks": ["Plane-wave PAW DFT on slabs in the DFT code. Learned potentials proposed the structures, r²SCAN+rVV10 converged them, and any other method is a single point on those. Energies have no zero-point terms. The fastest of the searched reactions is taken for each member, by transition-state theory at 250 °C and 10 Pa, so its sort can change along the series. No rate can exceed the gas's collisions with a site. A star marks what is bound to the surface, and an amorphous face is one small patch, whose sites may not be typical. A product can fall back until its by-product leaves, or until a further step uses it up, which is assumed to take a second. An H atom that splits off an arriving molecule on a metal is assumed not to return. This method's transition states missed our check against measurements: r²SCAN+rVV10 put 18 of 19, mostly of small molecules on silicon and metals, lower against the gas than experiments do, and was off by 0.38 eV on average (76% of their mean size, or 3.7 decades in a rate at 250 °C), and rev-vdW-DF2 by 0.30 eV (59%). A second check judged r²SCAN+rVV10's mean errors by pass marks that we fixed beforehand. Its measurements are mostly of small molecules, and its desorptions mostly of weakly bound ones, near 200 K. The 55 free-energy barriers to desorption from metals were 22% off, mostly too high, which passes, but is no better than guessing one value for all (rev-vdW-DF2 was 30% off, mostly too low, and misses). Without Au and Ag r²SCAN+rVV10's error is 32%, which would miss. The 31 on bare oxides and graphite were 18% off, which passes (rev-vdW-DF2 was 29% off, and misses). The 20 prefactors of desorption were 1.5 decades off, mostly too high, which only just passes, but is no better than guessing one value for all. The 16 free-energy barriers to a first reaction on metals were 26% off, mostly too low, which misses (rev-vdW-DF2 was 26% off, mostly too low, and misses). The 14 free-energy barriers to a layer's decomposition on metals were 51% off, mostly too high, which misses, and is no better than guessing one value for all (rev-vdW-DF2 was 50% off, and misses). The worst was four times too high, in a perfect layer that left its fragments no free site, and 3 more layers gave no value. The 10 chances that a precursor reacts at a collision were 4.2 decades off, too high in 8, which misses, and is no better than guessing one value for all (rev-vdW-DF2 was 4.0 decades off, too high in 8, and misses). About half of those references are our estimates from the dose that saturates a face, whereas the calculation is for its best site. The 12 chances that H₂ or CH₄ reacts at a collision with a metal were 1.6 decades off, too high in 12, which passes (rev-vdW-DF2 was 1.0 decades off, too high in 10, and passes). The 43 full layers' densities were 27% off, which misses. On metals the outcome was right for 42 of 43 molecules that react on heating, and 18 of 27 that leave whole, which misses. Another 5 of its slowest cases hadn't ended. No rate was checked for a precursor of Mo, Ru or Hf, on a native oxide, or for any precursor on a layer. These are calculated steps on ideal slabs, and no forecast of whether or where a film grows, even where the methods agree. A rule that we built on such steps called 22 of 50 published cases of selective deposition rightly (44%), where always saying “no selectivity” gets 25."], "members": [{"member": "BuSH [butanethiol]", "note": "NH₂* + BuSH → SBu* + NH₃.", "r²SCAN+rVV10": 0.51, "rev-vdW-DF2": 0.43, "optB88-vdW": 0.51, "HSE06-D3(BJ)": 0.47, "ωB97M-V": 0.6}, {"member": "SiMe₃(NMe₂) [(dimethylamino)trimethylsilane]", "note": "N–H* + SiMe₃(NMe₂) → N–SiMe₃* + HNMe₂.", "r²SCAN+rVV10": 1.26, "rev-vdW-DF2": 1.19, "optB88-vdW": 1.25, "HSE06-D3(BJ)": 1.31, "ωB97M-V": 1.35}, {"member": "aniline", "note": "aniline → NHPh* + H*, by N–H scission, opening one of the face's Si–Si bonds. One of its bonds parts where no saddle was located, so its saddle is that of another stage.", "r²SCAN+rVV10": 1.22, "rev-vdW-DF2": 1.17, "optB88-vdW": 1.21, "HSE06-D3(BJ)": 1.19, "ωB97M-V": 1.22}], "agreement": {"margin": 0.03, "all methods": {"on_each_member's_sign": {"agree": 3, "disagree": 0}, "on_each_pair's_order": {"agree": 2, "disagree": 0, "too_close_to_tell": 1}}, "rev-vdW-DF2 against r²SCAN+rVV10": {"on_each_member's_sign": {"agree": 3, "disagree": 0}, "on_each_pair's_order": {"agree": 2, "disagree": 0, "too_close_to_tell": 1}, "mean_difference": -0.0667, "mean_absolute_difference_as_percent_of_the_mean_size": 6.7, "mean_absolute_difference_in_changes_between_members_as_percent_of_their_mean_size": 4.0}, "optB88-vdW against r²SCAN+rVV10": {"on_each_member's_sign": {"agree": 3, "disagree": 0}, "on_each_pair's_order": {"agree": 3, "disagree": 0}, "mean_difference": -0.00667, "mean_absolute_difference_as_percent_of_the_mean_size": 0.7, "mean_absolute_difference_in_changes_between_members_as_percent_of_their_mean_size": 1.3}, "HSE06-D3(BJ) against r²SCAN+rVV10": {"on_each_member's_sign": {"agree": 3, "disagree": 0}, "on_each_pair's_order": {"agree": 3, "disagree": 0}, "mean_difference": -0.00667, "mean_absolute_difference_as_percent_of_the_mean_size": 4.0, "mean_absolute_difference_in_changes_between_members_as_percent_of_their_mean_size": 12.0}, "ωB97M-V against r²SCAN+rVV10": {"on_each_member's_sign": {"agree": 3, "disagree": 0}, "on_each_pair's_order": {"agree": 3, "disagree": 0}, "mean_difference": 0.06, "mean_absolute_difference_as_percent_of_the_mean_size": 6.0, "mean_absolute_difference_in_changes_between_members_as_percent_of_their_mean_size": 12.0}}}, {"quantity": "the fastest reaction's effective free-energy barrier G at 250 °C and 10 Pa, in eV, such that its rate for a site is (kT/h) exp(−G/kT)", "methods_and_checks": ["Plane-wave PAW DFT on slabs in the DFT code. Learned potentials proposed the structures, r²SCAN+rVV10 converged them, and any other method is a single point on those. Energies have no zero-point terms. The fastest of the searched reactions is taken for each member, by transition-state theory at 250 °C and 10 Pa, so its sort can change along the series. No rate can exceed the gas's collisions with a site. A star marks what is bound to the surface, and an amorphous face is one small patch, whose sites may not be typical. A product can fall back until its by-product leaves, or until a further step uses it up, which is assumed to take a second. An H atom that splits off an arriving molecule on a metal is assumed not to return. This method's transition states missed our check against measurements: r²SCAN+rVV10 put 18 of 19, mostly of small molecules on silicon and metals, lower against the gas than experiments do, and was off by 0.38 eV on average (76% of their mean size, or 3.7 decades in a rate at 250 °C), and rev-vdW-DF2 by 0.30 eV (59%). A second check judged r²SCAN+rVV10's mean errors by pass marks that we fixed beforehand. Its measurements are mostly of small molecules, and its desorptions mostly of weakly bound ones, near 200 K. The 55 free-energy barriers to desorption from metals were 22% off, mostly too high, which passes, but is no better than guessing one value for all (rev-vdW-DF2 was 30% off, mostly too low, and misses). Without Au and Ag r²SCAN+rVV10's error is 32%, which would miss. The 31 on bare oxides and graphite were 18% off, which passes (rev-vdW-DF2 was 29% off, and misses). The 20 prefactors of desorption were 1.5 decades off, mostly too high, which only just passes, but is no better than guessing one value for all. The 16 free-energy barriers to a first reaction on metals were 26% off, mostly too low, which misses (rev-vdW-DF2 was 26% off, mostly too low, and misses). The 14 free-energy barriers to a layer's decomposition on metals were 51% off, mostly too high, which misses, and is no better than guessing one value for all (rev-vdW-DF2 was 50% off, and misses). The worst was four times too high, in a perfect layer that left its fragments no free site, and 3 more layers gave no value. The 10 chances that a precursor reacts at a collision were 4.2 decades off, too high in 8, which misses, and is no better than guessing one value for all (rev-vdW-DF2 was 4.0 decades off, too high in 8, and misses). About half of those references are our estimates from the dose that saturates a face, whereas the calculation is for its best site. The 12 chances that H₂ or CH₄ reacts at a collision with a metal were 1.6 decades off, too high in 12, which passes (rev-vdW-DF2 was 1.0 decades off, too high in 10, and passes). The 43 full layers' densities were 27% off, which misses. On metals the outcome was right for 42 of 43 molecules that react on heating, and 18 of 27 that leave whole, which misses. Another 5 of its slowest cases hadn't ended. No rate was checked for a precursor of Mo, Ru or Hf, on a native oxide, or for any precursor on a layer. These are calculated steps on ideal slabs, and no forecast of whether or where a film grows, even where the methods agree. A rule that we built on such steps called 22 of 50 published cases of selective deposition rightly (44%), where always saying “no selectivity” gets 25."], "members": [{"member": "BuSH [butanethiol]", "note": "NH₂* + BuSH → SBu* + NH₃. In r²SCAN+rVV10 that rate is 10^-3.3 s⁻¹.", "r²SCAN+rVV10": 1.69, "rev-vdW-DF2": 1.63, "optB88-vdW": 1.58, "HSE06-D3(BJ)": 1.58, "ωB97M-V": 1.75}, {"member": "SiMe₃(NMe₂) [(dimethylamino)trimethylsilane]", "note": "N–H* + SiMe₃(NMe₂) → N–SiMe₃* + HNMe₂. In r²SCAN+rVV10 that rate is 10^-10.1 s⁻¹.", "r²SCAN+rVV10": 2.4, "rev-vdW-DF2": 2.39, "optB88-vdW": 2.26, "HSE06-D3(BJ)": 2.39, "ωB97M-V": 2.42}, {"member": "aniline", "note": "aniline → NHPh* + H*, by N–H scission, opening one of the face's Si–Si bonds. One of its bonds parts where no saddle was located, so its saddle is that of another stage. In r²SCAN+rVV10 that rate is 10^-7.7 s⁻¹.", "r²SCAN+rVV10": 2.15, "rev-vdW-DF2": 2.19, "optB88-vdW": 2.04, "HSE06-D3(BJ)": 2.09, "ωB97M-V": 2.11}], "agreement": {"margin": 0.05, "all methods": {"on_each_member's_sign": {"agree": 3, "disagree": 0}, "on_each_pair's_order": {"agree": 3, "disagree": 0}}, "rev-vdW-DF2 against r²SCAN+rVV10": {"on_each_member's_sign": {"agree": 3, "disagree": 0}, "on_each_pair's_order": {"agree": 3, "disagree": 0}, "mean_difference": -0.01, "mean_absolute_difference_as_percent_of_the_mean_size": 1.8, "mean_absolute_difference_in_changes_between_members_as_percent_of_their_mean_size": 14.1}, "optB88-vdW against r²SCAN+rVV10": {"on_each_member's_sign": {"agree": 3, "disagree": 0}, "on_each_pair's_order": {"agree": 3, "disagree": 0}, "mean_difference": -0.12, "mean_absolute_difference_as_percent_of_the_mean_size": 5.8, "mean_absolute_difference_in_changes_between_members_as_percent_of_their_mean_size": 4.2}, "HSE06-D3(BJ) against r²SCAN+rVV10": {"on_each_member's_sign": {"agree": 3, "disagree": 0}, "on_each_pair's_order": {"agree": 3, "disagree": 0}, "mean_difference": -0.06, "mean_absolute_difference_as_percent_of_the_mean_size": 2.9, "mean_absolute_difference_in_changes_between_members_as_percent_of_their_mean_size": 14.1}, "ωB97M-V against r²SCAN+rVV10": {"on_each_member's_sign": {"agree": 3, "disagree": 0}, "on_each_pair's_order": {"agree": 3, "disagree": 0}, "mean_difference": 0.0133, "mean_absolute_difference_as_percent_of_the_mean_size": 1.9, "mean_absolute_difference_in_changes_between_members_as_percent_of_their_mean_size": 14.1}}}]}